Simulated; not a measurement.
{"property": "formation energy and charge levels of a defect in a 2D semiconductor or insulator", "host": "monolayer SnS₂ (1T)", "formula": "SnS2", "defect": "Si on a site of Sn", "symbol": "Si_Sn", "series": ["Atoms on a site of Sn, in monolayer SnS₂, with what is put in changing", "Monolayers with Si on the site of a cation, with the host changing"], "method": "Plane-wave PAW DFT in our DFT code, on a free-standing monolayer that repeats only in its plane, with no symmetry and no vibrations. r²SCAN+rVV10 made 75 rough relaxations in a cell of 36 sites at one k-point, from different sites, remade bonds, random moves and net spins, and from the lowest neutral shapes among 120 relaxations in the learned potential PET-MAD and in another. r²SCAN+rVV10 relaxed the lowest few at each charge in the main cell of 108 sites at Γ, and HSE06, which has no dispersion here, relaxed the lowest few of those, and each charge's shape at the next. r²SCAN+rVV10 also tried HSE06's lowest. rev-vdW-DF2 relaxed only r²SCAN+rVV10's lowest, or failing that HSE06's. Each of these three functionals has its own lattice, which is held. Forces were brought under 0.025 eV/Å. The charges from −2 to +2 were tried. The screened hybrid is a single point on HSE06's structure. It is r²SCAN with a share of exact exchange that follows the sheet's calculated screening, from 13% at short range to 100% at long range. Spin–orbit coupling is only in the values that name it, which are single points with any moment along the normal. Each listed charge's lowest state in the main cell was tested by our DFT code's search for lower electronic states. A charged cell is corrected to a lone defect by our own form of the dielectric-slab correction (after Komsa and others, Phys. Rev. X 4, 031044), with r²SCAN+rVV10's static polarisabilities and the far atoms' potentials.", "lab_check_and_known_error": "This kind missed its lab check for levels, sites and ionisation energies, and passed it for the type of doping. The levels were measured by tunnelling in Mo and W dichalcogenides on substrates, while these sheets are free, and are themselves uncertain by 0.1 to 0.35 eV. With spin–orbit shifts added, HSE06's one-electron levels missed 21 measured depths by 0.30 eV on average (14% of the gap, against a mark of 10%), mostly by being shallower, and ordered 87% of clearly different pairs rightly. Its charge transition levels missed 12 by 0.29 eV (15%), the screened hybrid's by 0.27 (14%), and both ordered only 55% rightly. HSE06 had the measured type of doping in 24 of 26 cases, and the site, shape or spin in 10 of 14, some of them measured on thicker crystals, and two hosts' ionisation energies missed by 3% on average. Before doubtful measurements were set aside those were 25 of 29, 10 of 15 and, for three hosts, 6%. No formation energy was checked against a measurement. In r²SCAN+rVV10, and mostly in Mo and W dichalcogenides, a cell about twice as large moved formation energies and levels by 0.02 eV on average (under 1% of the mean energy or gap), though a shallow carrier's can move by 0.2. In that functional VASP repeated 49 formation energies to 0.02 eV on average (0.7% of their mean size), and 99 levels to under 0.01 eV (0.3% of the gap). In 59 cases from across this kind, a search with three times the starts found an HSE06 state that was over 0.1 eV lower (4% of a typical gap) at 10 of 195 charges, by up to 0.85 eV, though at none in a Mo or W dichalcogenide.", "definitions": "A defect counts as named while its guests stay near their sites and no other atom leaves its own by most of a bond. Other defects of the same atoms, such as swaps, weren't searched in full. Charge transition levels are thermodynamic, between the lowest shapes and spins found at each charge, and include the weakly screened energy of charging a sheet in vacuum. Of the band gaps, only the screened hybrid's and G₀W₀'s have that energy too, so a level just beyond another method's edge (a negative depth) can be inside a free sheet's gap. The screened hybrid's depths can be a few tenths of an eV too large, as its gap is mostly wider than G₀W₀'s and lacks spin–orbit coupling. A substrate or a dielectric would narrow the gap, and make donors and acceptors shallower. A carrier spreads over the cell if its mean weight on the outer half of the atoms is over 60% of that on all. A charge that is only such a carrier isn't counted, and a method that doesn't hold a charge has no value for its levels. A defect that is positive at mid-gap acts as a donor, and one that is negative as an acceptor, while a neutral one may still be a deep trap. There two charges are given where a level lies within 0.1 eV, and a neutral defect's spread carrier counts as given up. The screening length is 2π times the in-plane polarisability. One-electron levels are Kohn–Sham eigenvalues above that method's valence band, aligned by the far atoms with no charge correction. They're among the ten bands on either side of the last filled one, less those that spread over the cell. Without spin or spin–orbit coupling each holds two electrons. HSE06's solid reservoirs have r²SCAN+rVV10's cells, which are scaled to its own minimum unless they hold layers, chains or molecules. In a limit that is rich in one of the host's elements, the monolayer sets the other's, and no further compound is considered. A method in which the monolayer is unstable against its elements has no such limits. Heights count from the bent sheet, and nearest atoms are in Å from the defect's middle, with z along the normal. Moments are Hirshfeld's. A small v is a vacancy.", "notes": ["Si_Sn(+1) is counted, in r²SCAN+rVV10 and the runs that start from it, with another shape. There: One Si lies 0.27 Å along the normal and 0.28 Å sideways from a site of Sn, with 5 S at 2.19, 2.30 (×2) and 2.32 (×2) Å. From it, that site's other neighbours are 1 S at 3.31 Å. Around a taken site of Sn, S–S has closed from 3.66 to 3.15 Å and S–S has closed from 3.66 to 3.18 Å.", "At the charge -1, HSE06 didn't hold a further electron at the defect.", "At the charge -2, r²SCAN+rVV10 didn't hold a further electron at the defect.", "The charge +3 wasn't tried, and may be stable too."], "host_values": {"lattice_constants_Å": {"HSE06": [3.66], "r²SCAN+rVV10": [3.655], "rev-vdW-DF2": [3.683]}, "bonds_in_HSE06_Å": {"Sn–S": [2.56]}, "band_gap_eV": {"HSE06": 2.52, "screened hybrid": 3.58, "r²SCAN+rVV10": 1.95, "rev-vdW-DF2": 1.48, "r²SCAN+rVV10 with spin–orbit coupling": 1.96, "G₀W₀ from r²SCAN, on HSE06's structure": 3.38}, "valence_band_from_the_vacuum_eV": {"HSE06": -7.44, "screened hybrid": -8.03, "r²SCAN+rVV10": -7.11, "rev-vdW-DF2": -6.95, "r²SCAN+rVV10 with spin–orbit coupling": -7.11}, "static_screening_length_in_r²SCAN+rVV10_Å": 46.2, "carriers_trapped_by_the_perfect_sheet": {"about": "In the same cells and methods, the sheet with no defect was searched for a pair of holes or of electrons that traps itself, from joined atoms and broken bonds, and in HSE06 for a single carrier, from a few distortions. A positive depth means that they are lower trapped than in the band, and a negative one that the state is metastable. No barrier to trapping was calculated, and none of this was checked against a measurement.", "states": [{"carriers": "two holes", "structure_in_HSE06": "Of the host's atoms, these have drawn together: S–S from 3.66 to 2.11 Å. Of the host's atoms, these have drawn apart: S–Sn from 2.56 to 3.73 Å and S–Sn from 2.56 to 3.74 Å. The sheet bends by 0.2 Å across the cell.", "transition": "(+2/0)", "above_the_valence_band_eV": {"HSE06": 0.08, "screened hybrid": 0.51, "r²SCAN+rVV10": -0.37}}]}, "formation_energy_eV_per_formula_unit": {"HSE06": -1.36, "r²SCAN+rVV10": -1.38, "rev-vdW-DF2": -1.11}}, "formation_energy_when_neutral_eV": {"from diamond-structure Si and α-Sn": {"HSE06": -0.08, "r²SCAN+rVV10": 0.04, "rev-vdW-DF2": -0.09}, "on the two limits": "They are lower bounds, since a guest's own compounds with the host's elements may form first, which can raise them by several eV.", "Sn-rich, with Si from diamond-structure Si": {"HSE06": -0.08, "r²SCAN+rVV10": 0.04, "rev-vdW-DF2": -0.09}, "S-rich, with Si from diamond-structure Si": {"HSE06": -1.44, "r²SCAN+rVV10": -1.34, "rev-vdW-DF2": -1.2}}, "charge_with_the_Fermi_level_at_mid_gap": {"HSE06": "0", "screened hybrid": "0", "r²SCAN+rVV10": "0", "rev-vdW-DF2": "0"}, "charges_stable_within_the_gap": {"HSE06": [2, 0], "screened hybrid": [2, 0]}, "charge_transition_levels": [{"transition": "(+2/+1)", "caution": "Some of these results are doubtful; see the notes after them.", "from_the_vacuum_eV": {"HSE06": -6.53, "screened hybrid": -6.72, "r²SCAN+rVV10": -6.8, "r²SCAN+rVV10 with spin–orbit coupling": -6.8}, "above_the_valence_band_eV": {"HSE06": 0.91, "screened hybrid": 1.31, "r²SCAN+rVV10": 0.31, "r²SCAN+rVV10 with spin–orbit coupling": 0.31}, "below_the_conduction_band_eV": {"HSE06": 1.61, "screened hybrid": 2.27, "r²SCAN+rVV10": 1.64, "r²SCAN+rVV10 with spin–orbit coupling": 1.64}, "notes_on_the_results": {"caution": ["At the charge +1, r²SCAN+rVV10 has another shape or spin than HSE06, and rev-vdW-DF2 starts from that. At the charge +1 the carrier is lower when spread over the cell in r²SCAN+rVV10, where a higher state that holds it is counted. In HSE06 the charge +1 is never the lowest (negative U)."]}}, {"transition": "(+1/0)", "caution": "Some of these results are doubtful; see the notes after them.", "from_the_vacuum_eV": {"HSE06": -7.5, "screened hybrid": -7.58, "r²SCAN+rVV10": -7.52, "r²SCAN+rVV10 with spin–orbit coupling": -7.51}, "above_the_valence_band_eV": {"HSE06": -0.06, "screened hybrid": 0.45, "r²SCAN+rVV10": -0.4, "r²SCAN+rVV10 with spin–orbit coupling": -0.4}, "below_the_conduction_band_eV": {"HSE06": 2.58, "screened hybrid": 3.14, "r²SCAN+rVV10": 2.36, "r²SCAN+rVV10 with spin–orbit coupling": 2.36}, "notes_on_the_results": {"caution": ["In HSE06 and the screened hybrid the perfect sheet's own level for trapped holes is deeper than this one or within 0.2 eV of it, so in this step the defect holds them little better, if at all. At the charge +1, r²SCAN+rVV10 has another shape or spin than HSE06, and rev-vdW-DF2 starts from that. At the charge +1 the carrier is lower when spread over the cell in r²SCAN+rVV10, where a higher state that holds it is counted. In HSE06 the charge +1 is never the lowest (negative U)."]}}, {"transition": "(+2/0)", "from_the_vacuum_eV": {"HSE06": -7.01, "screened hybrid": -7.15, "r²SCAN+rVV10": -7.16, "rev-vdW-DF2": -7.05, "r²SCAN+rVV10 with spin–orbit coupling": -7.16}, "above_the_valence_band_eV": {"HSE06": 0.43, "screened hybrid": 0.88, "r²SCAN+rVV10": -0.05, "rev-vdW-DF2": -0.11, "r²SCAN+rVV10 with spin–orbit coupling": -0.04}, "below_the_conduction_band_eV": {"HSE06": 2.09, "screened hybrid": 2.71, "r²SCAN+rVV10": 2.0, "rev-vdW-DF2": 1.59, "r²SCAN+rVV10 with spin–orbit coupling": 2.0}}], "agreement_of_the_methods": "HSE06, r²SCAN+rVV10 and rev-vdW-DF2 all put the formation energy from the elements within 0.15 eV of zero. HSE06, screened hybrid, r²SCAN+rVV10 and rev-vdW-DF2 agree on its charge at mid-gap. From the vacuum, the 3 functionals' (+2/+1) levels span 0.27 eV, or 11% of HSE06's gap. From the vacuum, the 3 functionals' (+1/0) levels span 0.08 eV, or 3% of HSE06's gap. From the vacuum, the 4 functionals' (+2/0) levels span 0.15 eV, or 6% of HSE06's gap.", "states": [{"charge": 2, "method": "HSE06", "net_spin_μB": 0, "structure": "One S lies 1.46 Å along the normal and 0.67 Å sideways from a site of Sn, with 1 S at 2.04 Å and 1 Si at 2.15 Å. From it, that site's other neighbours are 4 S at 3.21, 3.42, 3.57 and 3.61 Å. One Si lies 0.66 Å along the normal and 0.18 Å sideways from a site of Sn, with 4 S at 2.12 (×2) and 2.15 (×2) Å. A site of S is empty, and around it Sn–Sn is 4.09 Å, against 3.66 Å in the perfect sheet. Those two sites are 2.56 Å apart. The sheet bends by 0.3 Å across the cell.", "Bader_charges_e": ["S -0.63", "Si +2.67"], "one_electron_levels_in_the_gap_eV": {"HSE06": ["0.45: filled, 92% on S, 7% on Sn", "2.39: empty, 65% on S, 34% on Sn"], "r²SCAN+rVV10 with spin–orbit coupling": ["0.54 (×2): filled", "1.78 (×2): empty"]}, "charge_correction_eV": 2.4, "nearest_atoms": ["S -0.27 0.53 1.54", "Si -0.70 0.31 -0.56", "S -0.59 2.54 1.67", "S -2.52 1.19 -1.20", "S -0.84 -1.71 -1.18", "S 0.92 1.30 -1.58", "Sn 0.95 -3.16 -0.10", "Sn 3.01 0.36 -0.33", "S -3.02 -1.08 1.91", "S 2.67 -1.85 -1.42", "S 2.76 -3.93 1.43", "S -0.77 -3.97 1.54", "S 4.56 -0.75 1.31", "S 2.86 2.28 1.26", "Sn 1.06 3.53 -0.06", "Sn -2.68 3.39 0.14", "Sn -4.58 0.07 0.44", "Sn -2.86 -2.98 0.43"], "next_states_found": [{"higher_by_eV": {"HSE06": 0.28}, "net_spin_μB": 0, "structure": "One S lies 0.32 Å outwards and 1.00 Å sideways from a site of S, with 1 S at 2.09 Å and 2 Sn at 2.54 and 2.73 Å. One Si lies 0.21 Å along the normal and 0.37 Å sideways from a site of Sn, with 5 S at 2.17, 2.23 (×2), 2.33 and 2.42 Å. Around a taken site of Sn, S–S has closed from 3.66 to 3.15 Å and S–S has closed from 3.66 to 3.17 Å. Those two sites are 2.56 Å apart. Of the host's atoms, these have drawn apart: S–Sn from 2.56 to 3.61 Å. The sheet bends by 0.2 Å across the cell."}, {"higher_by_eV": {"HSE06": 0.3}, "net_spin_μB": 0, "structure": "One S lies 0.83 Å inwards and 0.82 Å sideways from a site of S, with 1 S at 2.08 Å and 1 Si at 2.15 Å. From it, that site's other neighbours are 2 Sn at 2.94 and 3.19 Å. One Si lies 0.78 Å along the normal and 0.79 Å sideways from a site of Sn, with 4 S at 2.08 and 2.14 (×3) Å. From it, that site's other neighbours are 2 S at 3.08 and 3.94 Å. Those two sites are 2.56 Å apart. Of the host's atoms, these have drawn apart: S–Sn from 2.56 to 3.27 Å. The sheet bends by 0.5 Å across the cell."}]}, {"charge": 1, "method": "HSE06", "net_spin_μB": 1, "structure": "One Si lies 0.19 Å sideways from a site of Sn, with 6 S at 2.27 (×2) and 2.36 (×4) Å. Around a taken site of Sn, S–S has closed from 3.59 to 2.98 Å.", "largest_moments_μB": ["S 0.45", "S 0.45"], "Bader_charges_e": ["Si +2.49"], "one_electron_levels_in_the_gap_eV": {"HSE06": ["1.10: down, empty, 93% on S, 5% on Sn"], "r²SCAN+rVV10 with spin–orbit coupling": ["0.33: empty"]}, "charge_correction_eV": 0.59, "nearest_atoms": ["Si 0.00 0.00 0.00", "S 0.19 2.02 1.22", "S 1.65 1.17 -1.23", "S -1.59 -0.83 1.39", "S 0.08 -1.79 -1.39", "S -1.58 1.06 -1.40", "S 1.71 -0.84 1.40", "Sn -1.74 -3.01 0.00", "Sn 1.90 -2.99 0.02", "Sn -3.54 0.15 -0.02", "Sn 3.71 0.15 0.14", "Sn -1.72 3.29 -0.14", "Sn 2.00 3.47 -0.01"], "next_states_found": [{"higher_by_eV": {"HSE06": 0.08}, "net_spin_μB": 1, "structure": "One Si lies 0.26 Å along the normal and 0.31 Å sideways from a site of Sn, with 5 S at 2.18, 2.30 (×3) and 2.31 Å. From it, that site's other neighbours are 1 S at 3.38 Å. Around a taken site of Sn, S–S has closed from 3.66 to 3.15 Å and S–S has closed from 3.66 to 3.16 Å."}, {"higher_by_eV": {"HSE06": 0.1}, "net_spin_μB": 1, "structure": "One S lies 1.43 Å along the normal and 0.63 Å sideways from a site of Sn, with 1 S at 2.04 Å and 1 Si at 2.16 Å. From it, that site's other neighbours are 4 S at 3.18, 3.43 and 3.58 (×2) Å. One Si lies 0.70 Å along the normal and 0.22 Å sideways from a site of Sn, with 4 S at 2.13 (×3) and 2.16 Å. A site of S is empty, and around it Sn–Sn is 3.90 Å, against 3.66 Å in the perfect sheet. Those two sites are 2.56 Å apart. The sheet bends by 0.2 Å across the cell."}]}, {"charge": 0, "method": "HSE06", "net_spin_μB": 0, "structure": "One Si lies on a site of Sn, with 6 S at 2.36 Å.", "Bader_charges_e": ["Si +2.44"], "one_electron_levels_in_the_gap_eV": {"HSE06": [], "r²SCAN+rVV10 with spin–orbit coupling": []}, "nearest_atoms": ["Si 0.00 0.00 0.01", "S 1.65 0.96 -1.37", "S 0.00 -1.91 -1.37", "S -1.65 0.96 -1.37", "S -1.66 -0.96 1.39", "S 0.00 1.91 1.39", "S 1.65 -0.96 1.39", "Sn -1.80 3.11 0.01", "Sn 1.80 -3.11 0.01", "Sn 3.60 0.00 0.01", "Sn 1.80 3.11 0.01", "Sn -1.80 -3.11 0.01", "Sn -3.60 0.00 0.01"]}], "run_times": ["r²SCAN+rVV10 single point in our DFT code (36 atoms): 12 s on 4 vCPUs (AMD EPYC).", "r²SCAN+rVV10 rough relaxations of the search, up to eight in turn, in our DFT code, 19 runs (36 atoms): 25 to 958 s each on 4 vCPUs (AMD EPYC, Intel Xeon).", "relaxations with a learned potential, and not DFT (36 atoms): 3 s on one shared H100.", "relaxations with the learned potential PET-MAD, and not DFT (36 atoms): 97 s on 16 vCPUs (AMD EPYC).", "r²SCAN+rVV10 single point in our DFT code, 5 runs (108 atoms): 27 to 128 s each on 16 vCPUs (AMD EPYC, Intel Xeon).", "r²SCAN+rVV10 relaxation in our DFT code, 13 runs (108 atoms): 59 to 344 s each on 16 vCPUs (AMD EPYC, AMD EPYC 9755, Intel Xeon).", "HSE06 single point in our DFT code (108 atoms): 14 s on one H100.", "HSE06 relaxation in our DFT code, 2 runs (108 atoms): 168 to 534 s each on 16 vCPUs (AMD EPYC, Intel Xeon).", "HSE06 relaxation in our DFT code, 8 runs (108 atoms): 11 to 35 s each on one H200.", "HSE06 relaxation in our DFT code, 2 runs (108 atoms): 14 to 23 s each on one H100.", "HSE06 search for a lower electronic state in our DFT code, 2 runs (108 atoms): 1,075 to 1,261 s each on 16 vCPUs (Intel Xeon).", "r²SCAN+rVV10 search for a lower electronic state in our DFT code, 3 runs (108 atoms): 144 to 230 s each on 16 vCPUs (AMD EPYC, Intel Xeon).", "screened hybrid single point in our DFT code (108 atoms): 26 s on one H200.", "screened hybrid single point with a search for a lower electronic state in our DFT code (108 atoms): 2,100 s on 16 vCPUs (Intel Xeon).", "rev-vdW-DF2 single point in our DFT code (108 atoms): 23 s on 16 vCPUs (AMD EPYC).", "rev-vdW-DF2 relaxation with a search for a lower electronic state in our DFT code, 3 runs (108 atoms): 67 to 203 s each on 16 vCPUs (AMD EPYC).", "r²SCAN+rVV10 spin–orbit single point in our DFT code (108 atoms): 13 s on one H200.", "r²SCAN+rVV10 spin–orbit single point with a search for a lower electronic state in our DFT code (108 atoms): 66 s on 32 vCPUs (AMD EPYC).", "HSE06 search for a lower electronic state in our DFT code, 2 runs (108 atoms): 24 to 30 s each on one H200.", "screened hybrid single point with a search for a lower electronic state in our DFT code, 2 runs (108 atoms): 29 to 71 s each on one H200.", "r²SCAN+rVV10 spin–orbit single point with a search for a lower electronic state in our DFT code (108 atoms): 25 s on one H200.", "r²SCAN+rVV10 spin–orbit single point with a search for a lower electronic state in our DFT code (108 atoms): 11 s on one H100."]}